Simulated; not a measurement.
{"formula": "CrPdPt6", "space_group": "P4/mmm", "property": "magnetic ground state among collinear orders", "method": {"name": "r²SCAN", "program": "dft", "known_error": "On metals of V to Ni other than oxides and halides in our tests, it told rightly whether a magnet has a net moment or is an antiferromagnet in 82 of 96, made strong magnets' net moments 14% too large on average, and gave moments to 13 of 22 that have no magnetic order. Its competing phases and elements may have used any of our builds. Put on one zero, their energies agreed within 0.13 meV per atom in nine of ten, but about one magnetic run in fifty ended in another state."}, "notes": ["The moments are spins alone, and a site's is that within a sphere whose radius is about 0.4 of its atom's shortest bond.", "The values with spin–orbit coupling rest on a further run, with no atom moved and the spins started along c. All the others leave it out.", "Plain r²SCAN's moments in the antiferromagnetic metals that we tested were about right where the measured ones are large, but 1 to 2 μB too high where those are about 2 μB or less. Plain r²SCAN also gives moments, small or large, to many metals that have no magnetic order."], "caution": "Some of these results are doubtful; see the notes after them.", "structure": {"cell": {"a": 3.91, "c": 7.836}, "sites": [["Cr", "1a", 0, 0, 0], ["Pd", "1b", 0, 0, 0.5], ["Pt", "1c", 0.5, 0.5, 0], ["Pt", "1d", 0.5, 0.5, 0.5], ["Pt", "4i", 0, 0.5, 0.243]], "relaxed_in": "r²SCAN", "starting_structure": "a calculated one from the Open Quantum Materials Database"}, "values": {"magnetic_order": "antiferromagnetic", "kind_of_order_is_decided_in_this_method": true, "net_moment_μB_per_formula_unit": 0.0, "site_moments_μB": {"Cr": [3.0, -3.0]}, "with_spin_orbit": {"sizes_of_spin_moments_μB": {"Cr": 3.02}}, "without_it_on_the_same_k_points": {"sizes_of_spin_moments_μB": {"Cr": 3.01}}, "list_of_orders": [{"order": "the ground state's order (spins opposed in all of the Cr–Cr pairs at 3.91 Å and all at 7.85 Å)", "energy_meV_per_magnetic_atom": -55}, {"order": "spins opposed in all of the Cr–Cr pairs at 3.91 Å and none at 7.85 Å", "energy_meV_per_magnetic_atom": -50}, {"order": "spins opposed in half of the Cr–Cr pairs at 3.91 Å and none at 7.85 Å", "energy_meV_per_magnetic_atom": -38}, {"order": "spins opposed in none of the Cr–Cr pairs at 3.91 Å and all at 7.85 Å", "energy_meV_per_magnetic_atom": -36}, {"order": "parallel spins", "energy_meV_per_magnetic_atom": 0}]}, "ground_state": {"method": "r²SCAN", "program": "dft", "energy_above_hull_meV_per_atom": 0}, "notes_on_the_results": {"notes": ["By their coarse meshes of k-points, the list's energies can be several meV off.", "Spins are opposed in all of the Cr–Cr pairs at 3.91 Å and in none at 5.53 Å. The spins form alternating (111) layers, 2.6 Å apart.", "This is the lowest state found from seven collinear starts. The list's distances and energies, per Cr, are from rougher runs with fewer k-points, on the structure relaxed from parallel spins. With the two compared states relaxed and with the full k-points, this state lies 58 meV per Cr below parallel spins. The list leaves out further states, from −34 up."]}}